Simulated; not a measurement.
{"formula": "MgCr2F12", "space_group": "P-1", "property": "band gap", "method": {"name": "HSE06, without phonons or spin–orbit coupling", "program": "dft", "known_error": "In our tests on 44 magnetic insulators of 3d metals, HSE06 missed the measured gap, mostly an edge of absorption, by 0.7 eV on average, and was usually too wide."}, "notes": ["The least direct gap is taken within one spin.", "HSE06's band edges were sought on its k-mesh, at points where the ground state's bands lie at or near their edges, and where its own levels pointed to a narrower gap. So a place that symmetry doesn't fix is usually taken from those bands, and is only rough.", "Excitations within a partly filled d shell can absorb light far below this gap.", "Coordinates of k are in the reciprocal axes of the conventional cell.", "The remaining notes are on the crystal's structure and ground state.", "r²SCAN+U+rVV10 can choose the wrong magnetic order, or give one to a crystal that really has none."], "caution": "The crystal's structure or ground state is in some doubt; see the notes after the results.", "values": {"band_gap_eV": 2.68, "gap_type": "indirect, but nearly direct", "valence_top_at": "near k = (0.21, 0.22, −0.33)", "conduction_bottom_at": "zone-boundary point k = (0.5, 0, −0.5)", "least_direct_gap_eV": 2.69, "least_direct_gap_at": "zone-boundary point k = (0.5, 0, −0.5)", "sizes_of_the_largest_moments_within_atomic_spheres_μB": {"Cr": 0.83}}, "structure": {"cell": {"a": 4.777, "b": 4.816, "c": 8.798, "alpha": 89.82, "beta": 90.69, "gamma": 119.48}, "sites": [["Mg", "1a", 0, 0, 0], ["Cr", "2i", 0.3391, 0.6636, 0.2623], ["F", "2i", 0.0365, 0.6639, 0.361], ["F", "2i", 0.0452, 0.3469, 0.1343], ["F", "2i", 0.3133, 0.9494, 0.1316], ["F", "2i", 0.356, 0.3095, 0.8711], ["F", "2i", 0.3639, 0.0399, 0.6287], ["F", "2i", 0.3723, 0.3742, 0.3589]], "relaxed_in": "r²SCAN+U+rVV10 (U = 1 eV on Cr)", "starting_structure": "a calculated one from the Alexandria database"}, "ground_state": {"method": "r²SCAN+U+rVV10", "program": "dft", "energy_above_hull_meV_per_atom": 0, "band_gap_eV": 0.73, "magnetic_order": "ferromagnetic", "kind_of_order_is_decided_in_this_method": false}, "notes_on_the_results": {"notes": ["Both edges belong to the majority spin.", "The remaining notes are on the crystal's structure and ground state.", "The magnetic order is undecided, since the lowest states are too close to rank with confidence."]}, "run_times": {"this_property": ["HSE06 single point with band energies (15 atoms, 50 k-points, bands at 9 k-points, spin-polarised): 54 s on 16 vCPUs (AMD EPYC)."]}}